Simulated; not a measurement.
{"formula": "Rb6Co3Cl14", "space_group": "P1", "property": "relaxed structure and formation energy", "method": {"name": "r²SCAN+U+rVV10 (U = 2.3 eV on Co)", "program": "dft", "known_error": "On oxides and halides with a U in our tests, it missed measured formation enthalpies by 0.03 eV per atom and volumes by 2% on average. Its competing phases and elements may have used any of our builds. Put on one zero, their energies agreed within 0.13 meV per atom in nine of ten, but about one magnetic run in fifty ended in another state."}, "notes": ["A learned potential took the relaxation's first steps, and DFT finished it. No distortion of lower symmetry was looked for, except any that an order of spins or orbitals brings, so the crystal may be unstable against one.", "The hull is built from a list of measured and predicted phases of these elements, in the same method. Most of those were relaxed by a learned potential and then loosely by DFT, which in a few left the potential's cell as it was.", "The energies of the metals with a U, and of O₂, F₂ and Cl₂, each have a shift that is fitted to measured formation enthalpies.", "A label such as Rb1 counts that element's sites, in the structure's order.", "The formation energy is relative to bcc Rb, Co's fitted energy and Cl₂'s fitted energy.", "Our list of phases has no other structure of this formula, so none was compared.", "In our tests on five chlorides and bromides, the gap in r²SCAN with a U was up to 1.5 eV too narrow.", "r²SCAN+U+rVV10 can choose the wrong magnetic order, or give one to a crystal that really has none.", "With a U, an order of the d orbitals can distort a crystal far more than it really does."], "caution": "Some of these results are doubtful; see the notes after them.", "values": {"formation_energy_eV_per_atom": -1.572, "energy_above_hull_meV_per_atom": 57, "band_gap_eV": 0.33, "gap_is_direct": false, "least_direct_gap_eV": 0.66, "density_g_per_cm3": 2.86, "volume_Å3_per_atom": 29.95, "magnetic_order": "ferrimagnetic", "kind_of_order_is_decided_in_this_method": false, "net_moment_μB_per_formula_unit": 5.0, "dimensions_of_bonding": 3, "is_polar": true, "nearest_neighbours_Å": {"Co–Cl": 2.17, "Rb–Cl": 3.14}, "neighbours": {"Rb1, Rb2, Rb3, Rb4, Rb5 and Rb6": "8 Cl at 3.14 to 3.64 Å", "Co1": "4 Cl (1 at 2.26 and 3 at 2.29 Å) [CoCl₄ tetrahedron]", "Co2": "4 Cl (1 at 2.17, 2 at 2.18 and 1 at 2.20 Å) [CoCl₄ tetrahedron, angles 106 to 113°]", "Co3": "6 Cl at 2.38 to 2.44 Å [CoCl₆ octahedron]", "Cl1, Cl2, Cl3, Cl4, Cl8, Cl9, Cl10 and Cl11": "1 Co at 2.17 to 2.29 Å and 3 Rb at 3.21 to 3.53 Å", "Cl5, Cl6, Cl7, Cl12, Cl13 and Cl14": "1 Co at 2.38 to 2.44 Å and 4 Rb at 3.14 to 3.64 Å"}, "shortest_distances_of_other_pairs_Å": {"Rb–Co": 3.97}, "lowest_mixture_of_other_formulas": [{"formula": "RbCoCl3", "space_group": "P6_3/mmc", "share_of_atoms": 0.435, "formation_energy_eV_per_atom": -1.568, "structure_is_from": "the Materials Project"}, {"formula": "Rb3CoCl5", "space_group": "I4/mcm", "share_of_atoms": 0.391, "formation_energy_eV_per_atom": -1.879, "structure_is_from": "the Materials Project"}, {"formula": "RbCl3", "space_group": "Pnma", "share_of_atoms": 0.174, "formation_energy_eV_per_atom": -1.216, "structure_is_by_analogy": true}], "energy_above_that_mixture_meV_per_atom": 57}, "structure": {"cell": {"a": 6.091, "b": 11.355, "c": 11.444, "alpha": 60.49, "beta": 89.45, "gamma": 89.57}, "sites": [["Rb", "1a", 0, 0, 0], ["Rb", "1a", 0.002, 0.484, 0.4109], ["Rb", "1a", 0.0118, 0.8932, 0.5122], ["Rb", "1a", 0.4586, 0.2648, 0.2721], ["Rb", "1a", 0.4619, 0.7576, 0.8718], ["Rb", "1a", 0.464, 0.3599, 0.7804], ["Co", "1a", 0.0294, 0.4606, 0.9767], ["Co", "1a", 0.5525, 0.7914, 0.3059], ["Co", "1a", 0.7221, 0.1262, 0.6412], ["Cl", "1a", 0.1417, 0.5973, 0.7593], ["Cl", "1a", 0.1434, 0.5444, 0.1113], ["Cl", "1a", 0.1469, 0.2428, 0.0551], ["Cl", "1a", 0.192, 0.7914, 0.301], ["Cl", "1a", 0.5023, 0.0531, 0.8446], ["Cl", "1a", 0.5021, 0.3254, 0.5167], ["Cl", "1a", 0.5034, 0.001, 0.5687], ["Cl", "1a", 0.6586, 0.459, 0.9781], ["Cl", "1a", 0.6613, 0.7133, 0.1762], ["Cl", "1a", 0.6621, 0.6658, 0.5123], ["Cl", "1a", 0.6685, 0.9954, 0.2408], ["Cl", "1a", 0.9414, 0.1969, 0.4394], ["Cl", "1a", 0.9418, 0.2527, 0.7115], ["Cl", "1a", 0.943, 0.9298, 0.7664]], "relaxed_in": "r²SCAN+U+rVV10 (U = 2.3 eV on Co)", "before_relaxation": {"source": "a calculated one from the Alexandria database", "space_group": "P3", "cell": {"a": 11.639, "c": 6.609}, "sites": [["Rb", "3d", 0.0321, 0.4589, 0], ["Rb", "3d", 0.298, 0.2075, 0.5154], ["Co", "1a", 0, 0, 0.0796], ["Co", "1b", "1/3", "2/3", 0.5715], ["Co", "1c", "2/3", "1/3", 0.7451], ["Cl", "1a", 0, 0, 0.743], ["Cl", "1b", "1/3", "2/3", 0.235], ["Cl", "3d", 0.0643, 0.2032, 0.1979], ["Cl", "3d", 0.2, 0.7369, 0.6904], ["Cl", "3d", 0.4827, 0.2704, 0.9422], ["Cl", "3d", 0.5447, 0.1493, 0.5493]]}}, "notes_on_the_results": {"notes": ["The crystal's relaxation began in space group P3 with 23 atoms in the primitive cell, and didn't keep that symmetry.", "The magnetic order is undecided, since the lowest states are too close to rank with confidence.", "Occupations of the d shells' natural orbitals, out of 1 for each spin, with U = 2.3 eV on Co: Co1, majority 1.00 × 5 and minority 0.99 × 2, 0.11, 0.10 × 2; Co2, majority 1.00 × 5 and minority 1.00, 0.37, 0.35, 0.21, 0.19; Co3, majority 1.00 × 5 and minority 1.00, 0.47, 0.40, 0.09, 0.08.", "The electrons with a U may settle in several states, and this is the lowest that a search found in this cell. The orbitals with a U have less symmetry than the starting structure, and the atoms were free to follow.", "The band gap runs from the top of the valence bands at Γ in the majority spin to the bottom of the conduction bands at the zone-boundary point k = (0.5, 0.5, 0.5) in the other. The least direct gap within one spin lies at the zone-boundary point k = (0, 0.5, 0). Here k is in the reciprocal axes of the conventional cell."]}, "run_times": {"relaxation_and_ground_state": ["The learned potential PET-OMat, first guess at the structure, which DFT may not use (23 atoms): 12 s on 4 vCPUs (AMD EPYC).", "r²SCAN+U+rVV10 single point, 14 runs (spin-polarised): from 94 s (23 atoms, 36 k-points, light settings) to 31 min (23 atoms, 16 k-points) on 16 vCPUs, summing to 2.5 h.", "r²SCAN+U+rVV10 single point (46 atoms, 24 k-points, spin-polarised, light settings): 17 min on 32 vCPUs (Intel Xeon).", "r²SCAN+U+rVV10 search for the lowest filling of the orbitals (23 atoms, 9 k-points, spin-polarised, light settings): 55 min on 4 vCPUs (Intel Xeon).", "r²SCAN+U+rVV10 search for the lowest filling of the orbitals, 4 runs (23 atoms, 8 k-points, spin-polarised, light settings): 39 s to 21 min each on 16 vCPUs (Intel Xeon), summing to 42 min.", "r²SCAN+U+rVV10 single point, with its SCF unconverged (23 atoms, 16 k-points, spin-polarised): 38 min on 16 vCPUs (Intel Xeon).", "r²SCAN+U+rVV10 relaxation, 5 runs (23 atoms, spin-polarised): from 2.4 min (72 k-points, 2 steps) to 22 min (72 k-points, 20 steps) on 16 vCPUs (Intel Xeon), summing to 42 min.", "r²SCAN+U+rVV10 single point, 43 runs: from 12 s (23 atoms, 12 k-points, spin-polarised, light settings) to 9.8 min (23 atoms, 96 k-points, spin-polarised) on 16 vCPUs, summing to 76 min.", "r²SCAN+U+rVV10 relaxation, 8 runs (spin-polarised): from 1.8 min (23 atoms, 72 k-points, 2 steps) to 7.8 min (23 atoms, 96 k-points, 2 steps) on 16 vCPUs (Intel Xeon), summing to 37 min.", "r²SCAN+U+rVV10 single point, 15 runs (spin-polarised, light settings): from 23 s (23 atoms, 12 k-points) to 7.3 min (23 atoms, 36 k-points) on 16 vCPUs (Intel Xeon), summing to 23 min.", "r²SCAN+U+rVV10 single point with band energies, 2 runs (23 atoms, 96 k-points, spin-polarised): 2.0 min (bands at 51 k-points) and 4.9 min (bands at 137 k-points) on 16 vCPUs (Intel Xeon).", "Together these used 123 vCPU-hours."]}}